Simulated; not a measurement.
{"formula": "MoMnNi2P4", "space_group": "Pmm2", "property": "magnetic ground state among collinear orders", "method": {"name": "r²SCAN", "program": "dft", "known_error": "On metals of V to Ni other than oxides and halides in our tests, it told rightly whether a magnet has a net moment or is an antiferromagnet in 82 of 96, made strong magnets' net moments 14% too large on average, and gave moments to 13 of 22 that have no magnetic order. Its competing phases and elements may have used any of our builds. Put on one zero, their energies agreed within 0.13 meV per atom in nine of ten, but about one magnetic run in fifty ended in another state."}, "notes": ["The moments are spins alone, and a site's is that within a sphere whose radius is about 0.4 of its atom's shortest bond.", "A label such as Mn2 counts that element's sites, in the structure's order.", "Plain r²SCAN's moments in the antiferromagnetic metals that we tested were about right where the measured ones are large, but 1 to 2 μB too high where those are about 2 μB or less. Plain r²SCAN also gives moments, small or large, to many metals that have no magnetic order."], "caution": "Some of these results are doubtful; see the notes after them.", "values": {"magnetic_order": "antiferromagnetic", "kind_of_order_is_decided_in_this_method": true, "net_moment_μB_per_formula_unit": 0.0, "site_moments_μB": {"Mn2": [2.01, -2.01], "Mn1": [2.34, -2.34], "Ni2": [0.06, -0.06], "Ni1": [0.08, -0.08], "P2": [0.09, -0.09], "P4": [0.05, -0.05]}, "list_of_orders": [{"order": "spins opposed in none of the Mn–Mn pairs at 3.32 Å and all at 10.87 Å", "energy_meV_per_magnetic_atom": -7.7}, {"order": "spins opposed in none of the Mn–Mn pairs at 3.32 Å and half at 10.87 Å", "energy_meV_per_magnetic_atom": -3.4}, {"order": "parallel spins", "energy_meV_per_magnetic_atom": 0}, {"order": "the ground state's order (spins opposed in 1/3 of the Mn–Mn pairs at 3.32 Å and all at 10.87 Å)", "energy_meV_per_magnetic_atom": 4.1}]}, "structure": {"cell": {"a": 3.329, "b": 10.843, "c": 5.753}, "sites": [["Mo", "1a", 0, 0, 0], ["Mo", "1c", 0.5, 0, 0.496], ["Mn", "1b", 0, 0.5, 0.0219], ["Mn", "1d", 0.5, 0.5, 0.4727], ["Ni", "2g", 0, 0.255, 0.9898], ["Ni", "2h", 0.5, 0.2567, 0.5054], ["P", "2g", 0, 0.1442, 0.3324], ["P", "2g", 0, 0.3876, 0.6652], ["P", "2h", 0.5, 0.1407, 0.8304], ["P", "2h", 0.5, 0.366, 0.1637]], "relaxed_in": "r²SCAN", "starting_structure": "a calculated one from the Open Quantum Materials Database"}, "ground_state": {"method": "r²SCAN", "program": "dft", "energy_above_hull_meV_per_atom": 54}, "notes_on_the_results": {"notes": ["By their coarse meshes of k-points, the list's energies can be several meV off.", "The crystal's relaxation began in space group P-6m2 with 8 atoms in the primitive cell, and didn't keep that symmetry.", "Spins are opposed in all of the Mn1–Mn2 pairs at 3.08 Å and in none of the Mn1–Mn1 pairs at 3.33 Å. The spins form (011) layers 2.3 to 2.8 Å apart, two up and two down. In the usual hexagonal axes of the undistorted crystal, they are (102) layers.", "This is the lowest state found from 12 collinear starts. The list's distances and energies, per Mn, are from rougher runs with fewer k-points, on the structure relaxed from parallel spins. With the two compared states relaxed and with the full k-points, this state lies 42 meV per Mn below parallel spins. The order that is lowest in the list ends 36 meV per Mn above this one. The list leaves out further states, from +7.6 up.", "This order ends lower than in the list, after a relaxation that shifts atoms by up to 0.14 Å."]}}